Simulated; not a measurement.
{"formula": "Ru2PdZn9", "space_group": "P4/mmm", "property": "optical response and colour of a metal", "method": {"name": "r²SCAN", "program": "dft", "known_error": "In our tests on 21 metals, its reflectance near 633 nm missed the measured one by 4 percentage points in the median, but by 19 to 28 in copper, TiN and AuAl₂, and in an earlier test by 38 in VN."}, "notes": ["The spectrum is that of independent particles, without local fields or spin–orbit coupling. The free electrons' damping isn't calculated, but taken as 0.1 eV. The transitions between bands are smeared by 0.1 eV, and their lifetimes, which would smooth peaks and dips, are left out.", "A reflectance is a flat surface's at normal incidence, and the colour is that of its mirror reflection in daylight. They and ε are means over polarisations. The film is free-standing and has that mean ε, and the sunlight is AM1.5G. The sphere is far smaller than the wavelength, and a value for a range is a mean over photon energy. The dip is the lowest clear local minimum from 390 to 750 nm, and its place is only rough.", "The lowest plasmon is taken as the first energy at which ε₁ rises through zero with an ε₂ under 2, or under 5 if that zero is sharp. The strongest peak of energy loss can lie far higher. Over 8 eV ε₁ often grazes zero, so the plasmon can be many eV wide, and another zero could have counted. Its energy hasn't been tested against measurement."], "values": {"unscreened_plasma_energy_of_free_electrons_eV": 4.16, "least_unscreened_plasma_energy_over_polarisations_eV": 3.83, "polarisation_of_plasmon_and_onset": "across c", "lowest_plasmon_eV": 14.75, "interband_onset_eV": null, "reflectance_percent": {"450 nm": 40, "550 nm": 49, "633 nm": 52, "650 nm": 53}, "permittivity_at_633_nm": {"ε1": -2.8, "ε2": 14}, "dip_in_reflectance": {"wavelength_nm": 410, "reflectance_percent": 39}, "interband_ε2": {"0.5 eV": 78, "0.75 eV": 48, "1 eV": 32, "1.25 eV": 23, "1.5 eV": 18, "2 eV": 14, "3 eV": 11, "5 eV": 10}, "plasmonic_quality_−ε1/ε2_at_633_nm": 0.19, "colour_CIELAB": {"L*": 75, "a*": 1, "b*": 9, "C*": 9}, "sunlight_absorbed_by_an_opaque_piece_percent": 41, "daylight_through_a_10_nm_film_percent": 33, "width_of_hyperbolic_range_eV": 0.0, "absorption_of_a_small_sphere_in_water_um2_per_um3": {"400 to 700 nm": 19, "700 to 1350 nm": 6.3}, "mean_interband_ε2_from_800_to_2500_nm": 37}, "structure": {"cell": {"a": 3.762, "c": 11.487}, "sites": [["Ru", "2g", 0, 0, 0.339], ["Pd", "1a", 0, 0, 0], ["Zn", "1c", 0.5, 0.5, 0], ["Zn", "2e", 0, 0.5, 0.5], ["Zn", "2h", 0.5, 0.5, 0.3316], ["Zn", "4i", 0, 0.5, 0.1705]], "relaxed_in": "r²SCAN", "starting_structure": "a calculated one from the Alexandria database"}, "ground_state": {"method": "r²SCAN", "program": "dft", "energy_above_hull_meV_per_atom": 25, "magnetic_order": "none"}, "notes_on_the_results": {"notes": ["The free electrons' plasma energy is 4.16 eV (4.3 across c and 3.8 along c). The plasmon is given for light polarised across c, where the crystal conducts best. That polarisation's ε₁ first rises through zero at 2.09 eV, but with an ε₂ of 14 that is too damped to count as a plasmon. The lowest zero that is sharp, or has little loss, is the plasmon at 14.75 eV.", "Up to 8 eV, the mean ε₂ of the transitions between bands has a local peak of 16 at 4.1 eV. For light polarised across c, the ε₂ of the transitions between bands is already over 1 at 0.3 eV, the lowest energy that is looked at, so no onset is given. A clear window, in which it stays under 1 just above the plasmon, is looked for only where the plasmon lies under 5 eV.", "At 633 nm, by axis, ε is −0.81 + 14i across c and −6.6 + 15i along c. Depending on the polarisation, it reflects 49% across c and 59% along c, a contrast of 10 points.", "The absorption of a small sphere of it in water has no strong, clear peak between 0.5 and 5 eV, but rises to 50 μm² per μm³ by 5 eV. The sphere's plasmon needs ε₁ near −3.5 and a small ε₂.", "From 4.58 eV to 4.99 eV, ε₁ is negative for one polarisation and positive for another, and that is the widest of several such stretches. But to count as hyperbolic it has to be larger in size than ε₂ in both, and no such range is 0.05 eV wide. Within that stretch it comes nearest at 4.72 eV, where ε is −2.0 + 11i across c and 0.64 + 8.7i along c."]}, "run_times": {"this_property": ["r²SCAN single point with independent-particle optics (12 atoms, 384 k-points, 192-point k-mesh for the optics, 147 bands, k·p interpolation between the k-points): 80 s on 4 vCPUs (AMD EPYC)."]}}